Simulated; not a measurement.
{"material": "amorphous Ta₆₇Ba₃₃ oxide", "family": "optical oxide films and glasses", "design": {"base": "Ta", "second": "Ba", "second_percent": 33, "third": null, "third_percent": 0, "fourth": null, "fourth_percent": 0}, "nominal_atomic_percent": {"Ba": 10.98, "O": 66.72, "Ta": 22.3}, "method": "One cell of this glass, which learned potentials quenched from the melt and DFT then relaxed. One cell's values scatter about the glass's. Springs kept the hot anions from pairing. So fast a quench leaves more disorder than a real glass has, and the composition may really crystallise or unmix. VASP then calculated the cells in r²SCAN+rVV10 at one k-point, without spin. A cell counts as relaxed if no force is over 0.15 eV/Å. A learned potential proposes how the ions follow a strain or a field, and directions in which it slides are pinned. That can leave one cell's modulus a fifth too high. The moduli are Voigt's averages, an upper bound. Neighbours are counted within 1.32 times the cation's usual distance to its three nearest anions, and their means are over the cations. The mean bond length averages each kind of bond's median. The formation energy is from the elements' crystals and molecules, whose runs had their own cutoff and k-meshes, with no correction. The electrons' responses are plain r²SCAN's. The spectrum is of independent electrons on a finer mesh, with the empty bands raised by HSE06's shift. Tauc's line is fitted where α is 30,000 to 200,000 per cm, and no gap is given where it ends well below the cells' lowest transitions. The index is at 633 nm, from ε∞ in a finite field, with that spectrum's dispersion.", "check_against_measurements": {"summary": "Against measurements on dense films and bulk glasses of oxides and oxynitrides, this method's mean error, and its root-mean-square error in a change, were: density 1% low and 5% (45 cases); Young's modulus 18% low and 21% (29 cases); index 1% high and 3% (34 cases); dielectric constant κ 3% low and 37% (76 cases); Tauc gap 13% low and 23% (31 cases, and 1 with no value). Over amorphous materials of all sorts, they were 1% high and 2% for 50 bond lengths, and 1% high and 13% for 53 coordination numbers. No formation energy or thermal conductivity was compared.", "properties": {"density": {"bar": "met", "least_change_taken_as_resolved": "12%"}, "Young's modulus": {"bar": "missed, with an error in a change of 21% (23% among films), against a bar of 11% and 64% for predicting no change", "least_change_taken_as_resolved": "26%"}, "refractive index": {"bar": "missed, with an error in a change of 4.1% among films, against a bar of 3.5% and 19% for predicting no change", "least_change_taken_as_resolved": "7%"}, "dielectric constant κ": {"bar": "missed, with an error in a change of 37% (45% among films), against a bar of 15% and 90% for predicting no change", "least_change_taken_as_resolved": "57%"}, "Tauc gap": {"bar": "missed, with an error in a change of 23%, against a bar of 9% and 39% for predicting no change", "least_change_taken_as_resolved": "26%"}, "mean bond length": {"bar": "missed, with an error in a change of 2.7% among films, against a bar of 2% and 22% for predicting no change", "least_change_taken_as_resolved": "4%"}, "mean coordination number": {"bar": "missed, with an error in a change of 13% (15% among films), against a bar of 10% and 69% for predicting no change", "least_change_taken_as_resolved": "17%"}}}, "atoms_in_the_cell": {"Ba": 11, "O": 66, "Ta": 22}, "density_g_per_cm3": 6.637, "youngs_modulus_gpa": 63.345, "mean_coordination": 6.333, "mean_bond_length_angstrom": 2.314, "formation_energy_ev_per_atom": -3.179, "static_dielectric_constant": 11.776, "refractive_index": 1.908, "tauc_gap_ev": 5.068, "bulk_modulus_gpa": 53.366, "shear_modulus_gpa": 24.323, "electronic_dielectric_constant": 3.522, "hse06_gap_between_levels_at_gamma_ev": 4.974, "failures": [], "structure_from_the_learned_potential": {"cubic_cell_side_angstrom": 11.919, "positions_angstrom": {"Ba": [[2.041, 6.296, 3.902], [7.256, 1.767, 9.248], [7.754, 7.845, 7.604], [7.89, 2.536, 4.993], [6.355, 6.295, 3.136], [10.198, 0.652, 0.72], [1.383, 10.088, 6.497], [11.547, 1.822, 8.024], [8.947, 8.036, 0.389], [1.815, 5.373, 7.734], [7.943, 10.091, 3.701]], "O": [[1.13, 0.912, 5.265], [3.408, 6.901, 9.43], [8.694, 1.344, 7.118], [3.188, 7.773, 5.875], [1.469, 3.468, 4.18], [4.296, 7.839, 2.493], [3.427, 8.192, 11.563], [7.815, 2.512, 11.831], [9.33, 5.089, 11.678], [8.231, 1.144, 2.434], [0.339, 11.826, 2.525], [1.742, 4.619, 11.853], [10.355, 6.135, 9.36], [11.175, 3.156, 11.727], [9.799, 0.143, 4.959], [1.595, 0.032, 8.438], [1.162, 9.989, 1.201], [3.591, 4.209, 5.757], [9.753, 8.652, 9.282], [4.155, 10.517, 5.169], [0.91, 6.816, 10.322], [3.651, 10.398, 1.099], [0.299, 7.701, 7.601], [0.08, 9.504, 9.897], [11.449, 0.0, 10.22], [11.159, 2.121, 2.917], [6.125, 2.836, 7.164], [3.923, 1.394, 5.324], [1.981, 6.961, 1.187], [2.213, 0.017, 11.407], [6.541, 4.527, 10.341], [6.137, 0.491, 0.357], [5.207, 10.077, 10.803], [5.844, 7.484, 9.867], [4.921, 9.095, 7.868], [9.641, 4.691, 3.857], [11.759, 10.547, 4.52], [10.847, 10.983, 7.569], [6.33, 4.736, 5.185], [11.476, 7.836, 3.536], [8.112, 10.103, 6.309], [9.375, 10.518, 11.331], [9.469, 3.21, 9.301], [6.116, 8.174, 5.206], [1.928, 8.88, 3.273], [10.274, 9.855, 2.099], [9.422, 7.168, 5.77], [11.771, 5.488, 4.989], [1.758, 2.843, 7.14], [1.543, 1.839, 1.179], [7.052, 6.257, 0.632], [6.997, 9.508, 1.04], [6.871, 3.861, 1.79], [2.689, 9.72, 9.421], [6.066, 5.832, 7.789], [10.981, 2.502, 5.369], [8.784, 7.312, 3.03], [6.532, 0.234, 4.951], [5.605, 10.948, 2.698], [8.61, 11.308, 8.809], [0.128, 4.594, 2.301], [3.135, 0.272, 2.857], [4.138, 4.461, 8.523], [5.507, 1.749, 2.915], [4.166, 5.441, 11.33], [0.204, 4.04, 9.312]], "Ta": [[10.071, 6.646, 4.201], [7.545, 4.596, 0.065], [0.003, 9.634, 2.874], [10.534, 4.364, 10.16], [2.926, 8.646, 1.649], [4.357, 8.769, 9.762], [9.182, 11.495, 6.811], [5.338, 4.383, 6.691], [2.471, 2.574, 5.512], [10.11, 10.548, 9.681], [5.617, 10.642, 0.776], [4.934, 0.246, 4.109], [11.497, 0.721, 4.255], [6.853, 1.899, 1.553], [11.364, 3.844, 4.09], [2.029, 11.839, 1.471], [0.7, 3.486, 0.916], [5.128, 5.657, 9.586], [11.499, 7.685, 9.233], [2.551, 6.422, 11.329], [4.636, 8.896, 5.978], [1.388, 11.055, 9.972]]}}, "structure_relaxed_by_dft": {"cubic_cell_side_angstrom": 11.788, "positions_angstrom": {"Ba": [[2.065, 6.238, 3.836], [7.125, 1.726, 9.152], [7.624, 7.759, 7.584], [7.787, 2.509, 4.954], [6.295, 6.234, 3.064], [10.06, 0.789, 0.587], [1.369, 9.93, 6.325], [11.441, 1.771, 7.874], [8.941, 7.907, 0.395], [1.741, 5.349, 7.569], [7.873, 9.964, 3.635]], "O": [[1.121, 0.934, 5.02], [3.332, 6.756, 9.361], [8.636, 1.353, 7.082], [3.143, 7.642, 5.84], [1.472, 3.456, 3.675], [4.248, 7.768, 2.567], [3.482, 8.015, 11.505], [7.811, 2.463, 11.712], [9.289, 5.064, 11.527], [8.178, 1.112, 2.436], [0.264, 11.708, 2.401], [1.767, 4.613, 0.374], [10.335, 5.934, 9.139], [11.19, 3.196, 11.769], [9.618, 0.119, 4.867], [1.598, 11.777, 8.264], [1.16, 9.872, 1.125], [3.503, 4.249, 5.491], [9.616, 8.471, 9.272], [4.108, 10.399, 5.132], [0.859, 6.656, 10.312], [3.645, 10.312, 1.039], [0.353, 7.676, 7.538], [0.051, 9.372, 9.867], [11.305, 0.003, 10.06], [11.091, 2.243, 2.759], [6.041, 2.776, 7.027], [3.862, 1.456, 5.257], [1.882, 6.989, 1.24], [2.226, 0.039, 11.223], [6.482, 4.406, 10.18], [6.114, 0.48, 0.325], [5.203, 9.943, 10.65], [5.781, 7.309, 9.767], [4.901, 8.951, 7.794], [9.397, 4.732, 4.055], [11.579, 10.49, 4.436], [10.68, 10.783, 7.464], [6.271, 4.676, 5.078], [11.425, 7.775, 3.558], [7.903, 9.978, 6.248], [9.215, 10.44, 11.227], [9.515, 3.017, 9.349], [6.07, 8.011, 5.145], [1.931, 8.916, 3.295], [10.138, 9.678, 2.028], [9.448, 7.323, 5.825], [11.693, 5.412, 5.069], [1.528, 2.967, 6.695], [1.621, 1.822, 1.208], [6.982, 6.194, 0.563], [6.932, 9.307, 1.057], [6.849, 3.829, 1.768], [2.638, 9.532, 9.332], [5.948, 5.741, 7.656], [10.78, 2.429, 5.22], [8.703, 7.303, 3.085], [6.467, 0.235, 4.954], [5.565, 10.848, 2.665], [8.44, 11.119, 8.705], [11.548, 4.819, 2.351], [3.077, 0.234, 2.882], [4.028, 4.341, 8.34], [5.434, 1.762, 2.903], [4.095, 5.251, 11.21], [0.38, 3.883, 9.279]], "Ta": [[9.991, 6.681, 4.261], [7.509, 4.532, 0.025], [0.011, 9.567, 2.797], [10.575, 4.244, 10.122], [2.913, 8.598, 1.666], [4.311, 8.614, 9.676], [9.021, 11.347, 6.722], [5.225, 4.314, 6.548], [2.399, 2.623, 5.161], [9.961, 10.399, 9.582], [5.604, 10.494, 0.746], [4.872, 0.229, 4.093], [11.304, 0.748, 4.123], [6.793, 1.871, 1.556], [11.111, 3.916, 4.064], [2.025, 11.74, 1.422], [0.672, 3.465, 1.314], [5.015, 5.513, 9.466], [11.376, 7.558, 9.151], [2.497, 6.289, 11.305], [4.602, 8.757, 5.912], [1.37, 10.921, 9.831]]}}, "run_times": ["melt and quench on the learned potential PET-MAD-S 1.6 (with VASP's single points, to correct its pressure), 6 runs (97 to 99 atoms): 6,395 to 12,802 s each on 4 vCPUs (AMD EPYC).", "r²SCAN+rVV10 relaxation in VASP, 6 runs (97 to 99 atoms): 869 to 3,307 s each on 16 vCPUs (AMD EPYC, Intel Xeon).", "r²SCAN response to a field in VASP, 4 runs (99 atoms): 1,307 to 3,634 s each on 16 vCPUs (AMD EPYC, Intel Xeon).", "r²SCAN response to a field in VASP (again, by damped steps, as the Born charges had missed their sum rule) (99 atoms): 5,341 s on 16 vCPUs (AMD EPYC).", "r²SCAN+rVV10 force constants in VASP, 4 runs (99 atoms): 1,162 to 1,863 s each on 16 vCPUs (AMD EPYC, Intel Xeon).", "r²SCAN+rVV10 elastic constants in VASP, 6 runs (97 to 99 atoms): 1,302 to 2,264 s each on 16 vCPUs (AMD EPYC, Intel Xeon).", "HSE06 levels in VASP, 4 runs (99 atoms): 308 to 427 s each on 16 vCPUs (AMD EPYC).", "r²SCAN optical spectrum in VASP, 4 runs (99 atoms): 662 to 1,082 s each on 16 vCPUs (Intel Xeon)."]}